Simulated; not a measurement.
{"formula": "Sr6PtAu2", "space_group": "Pnnm", "property": "electric field gradients and quadrupole couplings", "method": {"name": "r²SCAN", "program": "dft", "known_error": "These runs use's own PAW data, which differ from the ground state's."}, "notes": ["The gradients are for atoms at rest. Vzz is the tensor's principal value of largest size. A coupling is the size of eQVzz/h, for the isotope's tabulated quadrupole moment Q (Stone, IAEA, INDC(NDS)-0833, 2021). A site's number counts its element's sites in the structure's order.", "Spin–orbit coupling is left out, which can move the gradients at and beside Pt and Au. In our tests it moved some heavy elements' by next to nothing, and Bi's in Bi₂Se₃ by over half.", "We haven't compared a gradient at Pt with measurement, so the known error doesn't cover it."], "caution": "Some of these results are doubtful; see the notes after them.", "values": {"sites": {"Sr1": {"Vzz_1e21_V_per_m2": -0.93, "asymmetry": 0.39, "isotope": "87Sr", "quadrupole_coupling_size_MHz": 6.88, "highest_NQR_line_MHz": 1.13}, "Sr2": {"Vzz_1e21_V_per_m2": 4.91, "asymmetry": 0.79, "isotope": "87Sr", "quadrupole_coupling_size_MHz": 36.2, "highest_NQR_line_MHz": 5.72}, "Pt": {"Vzz_1e21_V_per_m2": -2.86, "asymmetry": 0.29}, "Au": {"Vzz_1e21_V_per_m2": 4.59, "asymmetry": 0.47, "Vzz_axis": "at 51° to its shortest bond (to Sr)", "isotope": "197Au", "quadrupole_coupling_size_MHz": 60.7, "highest_NQR_line_MHz": 31.5}}}, "structure": {"cell": {"a": 7.206, "b": 7.715, "c": 13.197}, "sites": [["Sr", "4g", 0.2272, 0.326, 0], ["Sr", "8h", 0.2386, 0.8371, 0.1606], ["Pt", "2a", 0, 0, 0], ["Au", "4f", 0, 0.5, 0.177]], "relaxed_in": "r²SCAN", "starting_structure": "a calculated one from the Alexandria database"}, "ground_state": {"method": "r²SCAN", "program": "dft", "energy_above_hull_meV_per_atom": 12, "magnetic_order": "none"}, "notes_on_the_results": {"notes": ["By Löwdin's projections in the DFT code, Au's d orbitals hold 9.70 electrons, and dxy + dx²−y² − (dxz + dyz)/2 − dz² is 0.00, with z along the axis of Vzz. These counts move charge from anions to cations, so they compare only between sites with like neighbours, and to about 0.03 electron. A positive imbalance makes Vzz more positive, but uneven p orbitals, which aren't counted, often outweigh it.", "The gradient at Pt is what is left of large parts that cancel.", "The gradient at Au is less sure than the known error says. Those of linear gold(I) were 11 to 38% too small, and those of square-planar gold(III) up to 1.9 mm/s off, most of all where the measured one is near zero.", "At Sr1, Sr2 and Pt, a coarser mesh of k-points may change the gradient by up to a quarter, or by 0.04 × 10²¹ V/m² where it is small."]}, "run_times": {"this_property": ["r²SCAN single point with electric field gradients (18 atoms, 280 k-points): 3.0 min on 4 vCPUs (Intel Xeon).", "r²SCAN single point with electric field gradients on a coarser k-mesh as a check (18 atoms, 120 k-points): 77 s on 4 vCPUs (Intel Xeon).", "r²SCAN single point (18 atoms, 120 k-points): 26 s on 16 vCPUs (AMD EPYC).", "Together these used 24 vCPU-minutes."]}}